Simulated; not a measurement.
{"series": "AlN with 8 X on cation sites, in a cell of 48 formula units, with the dopants filling adjacent basal planes in turn, stress-free", "what_changes": "the element X", "about": "These values are gathered from the members' own records, and the series may have further members that aren't given here. A pair of members is compared in the methods that have both. The methods disagree on it if two put it in opposite orders, each by more than any stated margin, and it's otherwise too close to tell if one is within that margin. Signs are counted likewise. A percentage is null where the mean size is within the margin. Agreement between methods doesn't show that they're right.", "quantities": [{"quantity": "the rock salt phase's energy over the wurtzite phase's, in meV per formula unit", "methods_and_checks": ["DFT, from structures that the learned potential PET-MAD proposed. Each semilocal functional has its own relaxations, and any other method is a single point on those of r²SCAN+rVV10. Rock salt's cations are always quasi-random. The nearest checks against measurements follow, for r²SCAN+rVV10. The dopant's share past which rock salt is lower than wurtzite, against where it first appears in films: 33% off on 4 values (mark 25%). This missed our marks. It's 49% against 35 to 40% in AlScN, 37% against 58% in ZnMgO, and 19% against 30% in AlCrN."], "members": [{"member": "Sc", "r²SCAN+rVV10": 173.5, "r²SCAN": 217.6, "PBEsol": 92.1, "LDA": 72.8, "HSE06": 171.0}, {"member": "B", "r²SCAN+rVV10": 406.4, "r²SCAN": 438.0, "PBEsol": 326.7, "LDA": 319.9, "HSE06": 402.0}, {"member": "Y", "r²SCAN+rVV10": 269.6, "r²SCAN": 311.1, "PBEsol": 181.6, "LDA": 173.0, "HSE06": 263.8}, {"member": "La", "note": "No value, as the rock salt phase distorted past our own limit of 0.40 Å rms."}, {"member": "In", "r²SCAN+rVV10": 422.7, "r²SCAN": 467.0, "PBEsol": 346.7, "LDA": 342.2, "HSE06": 431.1}], "agreement": {"margin": 2.0, "all methods": {"on_each_member's_sign": {"agree": 4, "disagree": 0}, "on_each_pair's_order": {"agree": 6, "disagree": 0}}, "r²SCAN against r²SCAN+rVV10": {"on_each_member's_sign": {"agree": 4, "disagree": 0}, "on_each_pair's_order": {"agree": 6, "disagree": 0}, "mean_difference": 40.4, "mean_absolute_difference_as_percent_of_the_mean_size": 12.7, "mean_absolute_difference_in_changes_between_members_as_percent_of_their_mean_size": 4.6}, "PBEsol against r²SCAN+rVV10": {"on_each_member's_sign": {"agree": 4, "disagree": 0}, "on_each_pair's_order": {"agree": 6, "disagree": 0}, "mean_difference": -81.3, "mean_absolute_difference_as_percent_of_the_mean_size": 25.6, "mean_absolute_difference_in_changes_between_members_as_percent_of_their_mean_size": 4.3}, "LDA against r²SCAN+rVV10": {"on_each_member's_sign": {"agree": 4, "disagree": 0}, "on_each_pair's_order": {"agree": 6, "disagree": 0}, "mean_difference": -91.1, "mean_absolute_difference_as_percent_of_the_mean_size": 28.6, "mean_absolute_difference_in_changes_between_members_as_percent_of_their_mean_size": 8.0}, "HSE06 against r²SCAN+rVV10": {"on_each_member's_sign": {"agree": 4, "disagree": 0}, "on_each_pair's_order": {"agree": 6, "disagree": 0}, "mean_difference": -1.07, "mean_absolute_difference_as_percent_of_the_mean_size": 1.7, "mean_absolute_difference_in_changes_between_members_as_percent_of_their_mean_size": 5.0}}}, {"quantity": "the wurtzite phase's gap, in eV", "methods_and_checks": ["DFT, from structures that the learned potential PET-MAD proposed. Each semilocal functional has its own relaxations, and any other method is a single point on those of r²SCAN+rVV10. The gap counts a defect's level. The nearest checks against measurements follow. The HSE06 gap, against AlScN, AlBN, AlYN and ZnMgO films: 12% off on 13 values (mark 10%); the changes are 39% off; 7 of 8 go the right way. This missed our marks."], "members": [{"member": "Sc", "r²SCAN+rVV10": 3.96, "r²SCAN": 3.98, "PBEsol": 3.53, "LDA": 3.5, "HSE06": 4.88}, {"member": "B", "r²SCAN+rVV10": 3.88, "r²SCAN": 3.87, "PBEsol": 3.27, "LDA": 3.29, "HSE06": 4.64}, {"member": "Y", "r²SCAN+rVV10": 3.29, "r²SCAN": 3.32, "PBEsol": 2.74, "LDA": 2.89, "HSE06": 4.01}, {"member": "La", "r²SCAN+rVV10": 1.94, "r²SCAN": 1.98, "PBEsol": 1.52, "LDA": 1.52, "HSE06": 2.7}, {"member": "In", "r²SCAN+rVV10": 2.72, "r²SCAN": 2.74, "PBEsol": 2.21, "LDA": 2.38, "HSE06": 3.52}], "agreement": {"margin": 0.03, "all methods": {"on_each_member's_sign": {"agree": 5, "disagree": 0}, "on_each_pair's_order": {"agree": 10, "disagree": 0}}, "r²SCAN against r²SCAN+rVV10": {"on_each_member's_sign": {"agree": 5, "disagree": 0}, "on_each_pair's_order": {"agree": 10, "disagree": 0}, "mean_difference": 0.02, "mean_absolute_difference_as_percent_of_the_mean_size": 0.8, "mean_absolute_difference_in_changes_between_members_as_percent_of_their_mean_size": 2.1}, "PBEsol against r²SCAN+rVV10": {"on_each_member's_sign": {"agree": 5, "disagree": 0}, "on_each_pair's_order": {"agree": 10, "disagree": 0}, "mean_difference": -0.504, "mean_absolute_difference_as_percent_of_the_mean_size": 16.0, "mean_absolute_difference_in_changes_between_members_as_percent_of_their_mean_size": 9.6}, "LDA against r²SCAN+rVV10": {"on_each_member's_sign": {"agree": 5, "disagree": 0}, "on_each_pair's_order": {"agree": 10, "disagree": 0}, "mean_difference": -0.442, "mean_absolute_difference_as_percent_of_the_mean_size": 14.0, "mean_absolute_difference_in_changes_between_members_as_percent_of_their_mean_size": 10.8}, "HSE06 against r²SCAN+rVV10": {"on_each_member's_sign": {"agree": 5, "disagree": 0}, "on_each_pair's_order": {"agree": 10, "disagree": 0}, "mean_difference": 0.792, "mean_absolute_difference_as_percent_of_the_mean_size": 25.1, "mean_absolute_difference_in_changes_between_members_as_percent_of_their_mean_size": 8.5}}}, {"quantity": "the barrier to uniform reversal by the layered hexagonal structure, in meV per formula unit", "methods_and_checks": ["DFT, from structures that the learned potential PET-MAD proposed. Each semilocal functional has its own relaxations, and any other method is a single point on those of r²SCAN+rVV10. A barrier is its top over the starting state, so it leaves out the larger climb from any lower structure on the way. Barriers have no measured values. The nearest checks against measurements follow, for r²SCAN+rVV10. The steepest slope of a uniform reversal's energy against its polarisation, in stress-free cells, against alloy films' coercive fields: 4.0 times as large on 9 values (mark 50%). This missed our marks. In clamped AlScN it's 6 times. Films switch by nuclei and moving walls. That slope's relative changes, against those of coercive fields: the changes are 39% off; 12 of 14 go the right way. This met our marks."], "members": [{"member": "Sc", "r²SCAN+rVV10": 159.3, "r²SCAN": 168.1, "PBEsol": 128.2, "LDA": 125.1, "HSE06": 155.9}, {"member": "B", "r²SCAN+rVV10": 372.8, "r²SCAN": 375.5, "PBEsol": 331.7, "LDA": 336.9, "HSE06": 366.2}, {"member": "Y", "r²SCAN+rVV10": 238.6, "r²SCAN": 247.0, "PBEsol": 194.4, "LDA": 196.7, "HSE06": 227.3}, {"member": "La", "r²SCAN+rVV10": 388.8, "r²SCAN": 391.6, "PBEsol": 332.3, "LDA": 344.4, "HSE06": 373.3}, {"member": "In", "r²SCAN+rVV10": 323.3, "r²SCAN": 331.5, "PBEsol": 288.7, "LDA": 292.7, "HSE06": 319.8}], "agreement": {"margin": 2.0, "all methods": {"on_each_member's_sign": {"agree": 5, "disagree": 0}, "on_each_pair's_order": {"agree": 9, "disagree": 0, "too_close_to_tell": 1}}, "r²SCAN against r²SCAN+rVV10": {"on_each_member's_sign": {"agree": 5, "disagree": 0}, "on_each_pair's_order": {"agree": 10, "disagree": 0}, "mean_difference": 6.18, "mean_absolute_difference_as_percent_of_the_mean_size": 2.1, "mean_absolute_difference_in_changes_between_members_as_percent_of_their_mean_size": 3.0}, "PBEsol against r²SCAN+rVV10": {"on_each_member's_sign": {"agree": 5, "disagree": 0}, "on_each_pair's_order": {"agree": 9, "disagree": 0, "too_close_to_tell": 1}, "mean_difference": -41.5, "mean_absolute_difference_as_percent_of_the_mean_size": 14.0, "mean_absolute_difference_in_changes_between_members_as_percent_of_their_mean_size": 10.2}, "LDA against r²SCAN+rVV10": {"on_each_member's_sign": {"agree": 5, "disagree": 0}, "on_each_pair's_order": {"agree": 10, "disagree": 0}, "mean_difference": -37.4, "mean_absolute_difference_as_percent_of_the_mean_size": 12.6, "mean_absolute_difference_in_changes_between_members_as_percent_of_their_mean_size": 6.0}, "HSE06 against r²SCAN+rVV10": {"on_each_member's_sign": {"agree": 5, "disagree": 0}, "on_each_pair's_order": {"agree": 10, "disagree": 0}, "mean_difference": -8.06, "mean_absolute_difference_as_percent_of_the_mean_size": 2.7, "mean_absolute_difference_in_changes_between_members_as_percent_of_their_mean_size": 5.4}}}, {"quantity": "the barrier on the lowest free path found, in meV per formula unit", "methods_and_checks": ["DFT, from structures that the learned potential PET-MAD proposed. Each semilocal functional has its own relaxations, and any other method is a single point on those of r²SCAN+rVV10. A barrier is its top over the starting state, so it leaves out the larger climb from any lower structure on the way. On a free path the rows of atoms needn't reverse in step, so its barrier depends on the cell's size. The main method is r²SCAN+rVV10. The other methods have only the saddle that is highest in the main one. Barriers have no measured values. The nearest checks against measurements follow, for r²SCAN+rVV10. The steepest slope of a uniform reversal's energy against its polarisation, in stress-free cells, against alloy films' coercive fields: 4.0 times as large on 9 values (mark 50%). This missed our marks. In clamped AlScN it's 6 times. Films switch by nuclei and moving walls. That slope's relative changes, against those of coercive fields: the changes are 39% off; 12 of 14 go the right way. This met our marks."], "members": [{"member": "Sc", "r²SCAN+rVV10": 78.5, "r²SCAN": 74.8, "PBEsol": 75.4, "LDA": 79.0, "HSE06": 73.9}, {"member": "B", "note": "Its own record lists a doubt. In PBEsol no saddle was found near the free path's top, so it has no value there.", "r²SCAN+rVV10": 79.2, "r²SCAN": 76.0, "LDA": 82.3, "HSE06": 78.2}, {"member": "Y", "r²SCAN+rVV10": 53.3, "r²SCAN": 50.7, "PBEsol": 52.2, "LDA": 54.4, "HSE06": 49.9}, {"member": "La", "note": "Its own record lists a doubt. In r²SCAN and PBEsol no saddle was found near the free path's top, so it has no value there. In PET-MAD the free path passes through a structure 67 meV per formula unit below both polar states. The barrier that is given counts from the start, and the climb out of that structure is larger. The free path's top lies at 0.75 eV a cell in PET-MAD and 1.40 in r²SCAN+rVV10, where an atom has moved 0.21 Å from the path. So the search is a poor guide here, and it wasn't tested that this saddle still joins the two states.", "r²SCAN+rVV10": 29.3, "LDA": 29.9, "HSE06": 27.4}, {"member": "In", "r²SCAN+rVV10": 99.3, "r²SCAN": 95.1, "PBEsol": 95.2, "LDA": 99.7, "HSE06": 94.4}], "agreement": {"margin": 2.0, "all methods": {"on_each_member's_sign": {"agree": 5, "disagree": 0}, "on_each_pair's_order": {"agree": 9, "disagree": 0, "too_close_to_tell": 1}}, "LDA against r²SCAN+rVV10": {"on_each_member's_sign": {"agree": 5, "disagree": 0}, "on_each_pair's_order": {"agree": 9, "disagree": 0, "too_close_to_tell": 1}, "mean_difference": 1.14, "mean_absolute_difference_as_percent_of_the_mean_size": 1.7, "mean_absolute_difference_in_changes_between_members_as_percent_of_their_mean_size": 3.6}, "HSE06 against r²SCAN+rVV10": {"on_each_member's_sign": {"agree": 5, "disagree": 0}, "on_each_pair's_order": {"agree": 9, "disagree": 0, "too_close_to_tell": 1}, "mean_difference": -3.16, "mean_absolute_difference_as_percent_of_the_mean_size": 4.7, "mean_absolute_difference_in_changes_between_members_as_percent_of_their_mean_size": 6.3}, "r²SCAN against r²SCAN+rVV10": {"on_each_member's_sign": {"agree": 4, "disagree": 0}, "on_each_pair's_order": {"agree": 5, "disagree": 0, "too_close_to_tell": 1}, "mean_difference": -3.43, "mean_absolute_difference_as_percent_of_the_mean_size": 4.4, "mean_absolute_difference_in_changes_between_members_as_percent_of_their_mean_size": 3.8}, "PBEsol against r²SCAN+rVV10": {"on_each_member's_sign": {"agree": 3, "disagree": 0}, "on_each_pair's_order": {"agree": 3, "disagree": 0}, "mean_difference": -2.77, "mean_absolute_difference_as_percent_of_the_mean_size": 3.6, "mean_absolute_difference_in_changes_between_members_as_percent_of_their_mean_size": 6.5}}}, {"quantity": "the polarisation that reverses by the layered hexagonal structure, in μC/cm²", "methods_and_checks": ["DFT, from structures that the learned potential PET-MAD proposed. Each semilocal functional has its own relaxations, and any other method is a single point on those of r²SCAN+rVV10. The nearest checks against measurements follow, for r²SCAN+rVV10. The polarisation, against the remanent one of AlScN, AlBN, AlYN, AlGdN, GaScN and ZnMgO films: 7% off on 15 values (mark 10%); the changes are 37% off; 6 of 6 go the right way. This met our marks."], "members": [{"member": "Sc", "r²SCAN+rVV10": 127.1, "r²SCAN": 126.9, "PBEsol": 125.7, "LDA": 127.7}, {"member": "B", "r²SCAN+rVV10": 145.2, "r²SCAN": 144.9, "PBEsol": 144.2, "LDA": 146.5}, {"member": "Y", "r²SCAN+rVV10": 125.1, "r²SCAN": 124.8, "PBEsol": 123.7, "LDA": 125.7}, {"member": "La", "r²SCAN+rVV10": 121.1, "r²SCAN": 120.7, "PBEsol": 119.8, "LDA": 121.8}, {"member": "In", "r²SCAN+rVV10": 132.7, "r²SCAN": 132.3, "PBEsol": 131.6, "LDA": 133.9}], "agreement": {"margin": 0.3, "all methods": {"on_each_member's_sign": {"agree": 5, "disagree": 0}, "on_each_pair's_order": {"agree": 10, "disagree": 0}}, "r²SCAN against r²SCAN+rVV10": {"on_each_member's_sign": {"agree": 5, "disagree": 0}, "on_each_pair's_order": {"agree": 10, "disagree": 0}, "mean_difference": -0.32, "mean_absolute_difference_as_percent_of_the_mean_size": 0.2, "mean_absolute_difference_in_changes_between_members_as_percent_of_their_mean_size": 0.9}, "PBEsol against r²SCAN+rVV10": {"on_each_member's_sign": {"agree": 5, "disagree": 0}, "on_each_pair's_order": {"agree": 10, "disagree": 0}, "mean_difference": -1.24, "mean_absolute_difference_as_percent_of_the_mean_size": 1.0, "mean_absolute_difference_in_changes_between_members_as_percent_of_their_mean_size": 2.0}, "LDA against r²SCAN+rVV10": {"on_each_member's_sign": {"agree": 5, "disagree": 0}, "on_each_pair's_order": {"agree": 10, "disagree": 0}, "mean_difference": 0.88, "mean_absolute_difference_as_percent_of_the_mean_size": 0.7, "mean_absolute_difference_in_changes_between_members_as_percent_of_their_mean_size": 3.6}}}]}